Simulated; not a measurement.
{"formula": "Ca2P2O7", "space_group": "P2_1/c", "property": "phonon spectrum", "method": {"name": "harmonic phonons by finite displacements in r²SCAN", "program": "Our DFT code for the forces and phonopy 4.13 for the dynamical matrices, with our own scripts for the force constants, their interpolation and the sums", "known_error": "In our tests of r²SCAN, 11 of 136 crystals with a measured structure had an imaginary mode, and in 7 crystals whose lowest mode was at 20i to 73i cm⁻¹, VASP's lay within 9 cm⁻¹ of it. Those tests had phonopy's usual interpolation, and not this one, which hasn't been tested against measurement. It's least sure for the softest sound waves, which it can make too stiff or too soft, above all in layers, chains or molecules."}, "notes": ["The LO–TO splitting is from Born charges and ε∞ found by perturbation theory in our DFT code with r²SCAN.", "The optical frequencies at Γ are without the shift of the longitudinal modes.", "The zone's boundary is listed only where a wave doubles the cell.", "A negative frequency is an imaginary one.", "Wavevectors q are in the reciprocal axes of the conventional cell.", "The remaining notes are on the crystal's structure and ground state.", "A real form can lie above another if it is made at high pressure or temperature. DFT can also misrank two forms, as r²SCAN puts rutile above anatase, and hcp Co above bcc.", "The gap in r²SCAN is typically 20 to 30% too narrow, by our tests."], "caution": "Some of these results are doubtful; see the notes after them.", "values": {"has_imaginary_modes": null, "highest_frequency_cm-1": 1218, "optical_frequencies_at_gamma_cm-1": [63, 72, 76, 83, 83, 90, 94, 99, 104, 108, 109, 114, 121, 123, 133, 135, 137, 143, 144, 153, 156, 156, 157, 163, 165, 166, 170, 171, 180, 181, 187, 189, 189, 197, 202, 206, 209, 209, 216, 217, 223, 223, 231, 233, 241, 246, 252, 254, 261, 262, 267, 268, 268, 281, 288, 295, 310, 319, 328, 328, 329, 333, 334, 344, 349, 351, 352, 367, 369, 425, 431, 441, 446, 482, 490, 492, 493, 519, 522, 525, 527, 528, 530, 540, 545, 547, 549, 564, 566, 568, 568, 582, 602, 606, 607, 614, 615, 747, 749, 767, 768, 963, 971, 973, 983, 1002, 1004, 1009, 1016, 1035, 1041, 1048, 1053, 1056, 1063, 1065, 1070, 1097, 1100, 1101, 1105, 1142, 1146, 1149, 1157, 1161, 1192, 1198, 1202], "highest_longitudinal_frequency_at_gamma_cm-1": 1218, "frequencies_at_zone_boundary_cm-1": {"q = (0, 1/2, 0)": [31, 31, 44, 44, 74, 74, 79, 79, 94, 94, 96, 96, 116, 116, 119, 119, 133, 133, 140, 140, 146, 146, 148, 148, 160, 160, 166, 166, 170, 170, 177, 177, 183, 183, 196, 196, 199, 199, 202, 202, 214, 214, 227, 227, 231, 231, 235, 235, 250, 250, 256, 256, 263, 263, 272, 272, 287, 287, 299, 299, 322, 322, 334, 334, 336, 336, 353, 353, 356, 356, 374, 374, 432, 432, 443, 443, 486, 486, 497, 497, 518, 518, 527, 527, 528, 528, 544, 544, 556, 556, 562, 562, 574, 574, 588, 588, 608, 608, 613, 613, 752, 752, 769, 769, 963, 963, 992, 992, 1003, 1003, 1021, 1021, 1040, 1040, 1049, 1049, 1062, 1062, 1068, 1068, 1100, 1100, 1103, 1103, 1140, 1140, 1158, 1158, 1196, 1196, 1209, 1209], "q = (0, 0, 1/2)": [38, 38, 50, 50, 78, 78, 80, 80, 87, 87, 99, 99, 110, 110, 113, 113, 127, 127, 141, 141, 148, 148, 154, 154, 157, 157, 163, 163, 169, 169, 174, 174, 181, 181, 189, 189, 198, 198, 202, 202, 220, 220, 226, 226, 231, 231, 238, 238, 248, 248, 257, 257, 263, 263, 281, 281, 289, 289, 310, 310, 323, 323, 332, 332, 340, 340, 349, 349, 356, 356, 361, 361, 428, 428, 444, 444, 488, 488, 493, 493, 524, 524, 527, 527, 532, 532, 543, 543, 548, 548, 566, 566, 572, 572, 597, 597, 605, 605, 615, 615, 751, 751, 767, 767, 968, 968, 983, 983, 1003, 1003, 1019, 1019, 1044, 1044, 1052, 1052, 1061, 1061, 1069, 1069, 1097, 1097, 1104, 1104, 1144, 1144, 1159, 1159, 1195, 1195, 1203, 1203], "q = (0, 1/2, 1/2)": [38, 38, 48, 48, 58, 58, 83, 83, 98, 98, 105, 105, 112, 112, 125, 125, 127, 127, 143, 143, 149, 149, 155, 155, 157, 157, 165, 165, 165, 165, 171, 171, 176, 176, 195, 195, 198, 198, 200, 200, 218, 218, 225, 225, 234, 234, 238, 238, 250, 250, 257, 257, 265, 265, 268, 268, 292, 292, 296, 296, 325, 325, 332, 332, 343, 343, 344, 344, 360, 360, 377, 377, 432, 432, 443, 443, 486, 486, 496, 496, 519, 519, 528, 528, 528, 528, 545, 545, 554, 554, 562, 562, 579, 579, 582, 582, 607, 607, 613, 613, 753, 753, 769, 769, 964, 964, 989, 989, 1003, 1003, 1019, 1019, 1042, 1042, 1049, 1049, 1063, 1063, 1068, 1068, 1099, 1099, 1103, 1103, 1140, 1140, 1157, 1157, 1200, 1200, 1207, 1207], "q = (1/2, 0, 0)": [39, 68, 80, 83, 92, 97, 98, 102, 110, 113, 117, 118, 119, 128, 129, 133, 137, 139, 142, 144, 145, 153, 157, 161, 169, 173, 174, 176, 179, 184, 187, 196, 196, 197, 198, 199, 202, 203, 206, 213, 214, 223, 224, 229, 231, 233, 239, 241, 247, 251, 252, 255, 259, 265, 268, 276, 282, 285, 290, 305, 322, 323, 326, 335, 336, 339, 345, 346, 351, 353, 357, 357, 429, 437, 444, 445, 478, 479, 487, 492, 519, 522, 523, 528, 533, 541, 542, 543, 547, 550, 561, 561, 584, 584, 584, 588, 601, 602, 609, 611, 752, 754, 757, 763, 956, 958, 960, 962, 1004, 1006, 1006, 1007, 1040, 1043, 1043, 1048, 1079, 1085, 1090, 1095, 1116, 1118, 1118, 1142, 1144, 1147, 1153, 1170, 1171, 1172, 1186, 1198], "q = (1/2, 0, 1/2)": [51, 51, 87, 87, 98, 98, 102, 102, 114, 114, 123, 123, 124, 124, 131, 131, 135, 135, 140, 140, 150, 150, 160, 160, 164, 164, 169, 169, 182, 182, 188, 188, 198, 198, 201, 201, 206, 206, 211, 211, 214, 214, 231, 231, 231, 231, 237, 237, 248, 248, 254, 254, 265, 265, 275, 275, 279, 279, 300, 300, 322, 322, 333, 333, 334, 334, 347, 347, 352, 352, 356, 356, 434, 434, 445, 445, 478, 478, 490, 490, 521, 521, 524, 524, 538, 538, 543, 543, 549, 549, 561, 561, 583, 583, 587, 587, 601, 601, 610, 610, 752, 752, 760, 760, 958, 958, 960, 960, 1005, 1005, 1007, 1007, 1041, 1041, 1046, 1046, 1081, 1081, 1094, 1094, 1116, 1116, 1130, 1130, 1144, 1144, 1164, 1164, 1175, 1175, 1190, 1190], "q = (1/2, 1/2, 1/2)": [70, 70, 82, 82, 100, 100, 104, 104, 115, 115, 116, 116, 125, 125, 129, 129, 141, 141, 144, 144, 156, 156, 160, 160, 166, 166, 171, 171, 175, 175, 180, 180, 191, 191, 204, 204, 204, 204, 217, 217, 222, 222, 224, 224, 228, 228, 239, 239, 248, 248, 249, 249, 275, 275, 276, 276, 283, 283, 286, 286, 332, 332, 335, 335, 340, 340, 340, 340, 352, 352, 354, 354, 439, 439, 439, 439, 482, 482, 484, 484, 520, 520, 522, 522, 540, 540, 544, 544, 556, 556, 559, 559, 576, 576, 584, 584, 605, 605, 606, 606, 756, 756, 759, 759, 960, 960, 963, 963, 1004, 1004, 1007, 1007, 1041, 1041, 1045, 1045, 1085, 1085, 1088, 1088, 1120, 1120, 1129, 1129, 1158, 1158, 1158, 1158, 1174, 1174, 1183, 1183], "q = (1/2, 1/2, 0)": [72, 72, 83, 83, 91, 91, 103, 103, 108, 108, 120, 120, 123, 123, 130, 130, 137, 137, 149, 149, 159, 159, 163, 163, 166, 166, 169, 169, 175, 175, 183, 183, 192, 192, 194, 194, 209, 209, 217, 217, 219, 219, 226, 226, 234, 234, 240, 240, 248, 248, 252, 252, 271, 271, 274, 274, 282, 282, 288, 288, 330, 330, 331, 331, 340, 340, 340, 340, 351, 351, 358, 358, 439, 439, 440, 440, 483, 483, 484, 484, 520, 520, 522, 522, 539, 539, 544, 544, 556, 556, 560, 560, 576, 576, 584, 584, 605, 605, 606, 606, 755, 755, 760, 760, 959, 959, 964, 964, 1003, 1003, 1007, 1007, 1041, 1041, 1046, 1046, 1085, 1085, 1087, 1087, 1117, 1117, 1133, 1133, 1158, 1158, 1162, 1162, 1165, 1165, 1187, 1187]}, "dispersion_cm-1": {"(ζ, 0, 0)": {"ζ = 0": [0, 0, 0, 63, 72, 76, 83, 83, 90, 94, 100, 104, 109, 109, 114, 123, 127, "…", 1161, 1174, 1198, 1198, 1202], "ζ = 1/24*": [-1, 10, 19, 65, 73, 77, 83, 84, 90, 95, 101, 105, 108, 110, 114, "…", 1161, 1174, 1197, 1198, 1202], "ζ = 1/4*": [22, 54, 76, 79, 87, 92, 93, 102, 105, 109, 111, 116, 123, 124, 130, "…", 1162, 1175, 1187, 1191, 1200], "ζ = 1/2": [39, 68, 80, 83, 92, 97, 98, 102, 109, 113, 117, 118, 119, 128, 129, "…", 1170, 1171, 1172, 1186, 1198]}, "(0, ζ, 0)": {"ζ = 0": [0, 0, 0, 63, 73, 76, 83, 83, 90, 98, 99, 104, 108, 109, 121, 122, 123, "…", 1161, 1191, 1192, 1198, 1218], "ζ = 1/6": [-5, 26, 42, 60, 63, 68, 76, 82, 95, 95, 102, 102, 109, 114, 116, "…", 1161, 1192, 1194, 1198, 1217], "ζ = 1/4*": [5, 38, 53, 56, 60, 65, 75, 83, 94, 94, 101, 102, 109, 113, 116, 119, "…", 1160, 1193, 1196, 1200, 1216], "ζ = 1/2": [31, 31, 44, 44, 74, 74, 79, 79, 94, 94, 96, 96, 115, 115, 119, 119, 133, 133, 140, 140, 146, 146, 148, 148, 160, 160, 166, 166, 170, 170, "…", 1103, 1103, 1140, 1140, 1158, 1158, 1196, 1196, 1209, 1209]}, "(0, 0, ζ)": {"ζ = 0": [0, 0, 0, 63, 72, 76, 83, 83, 90, 94, 99, 104, 109, 109, 114, 123, 123, "…", 1161, 1192, 1198, 1202, 1203], "ζ = 1/4*": [19, 25, 43, 55, 72, 75, 80, 84, 88, 95, 101, 101, 105, 110, 116, "…", 1161, 1193, 1197, 1202, 1203], "ζ = 1/2": [38, 38, 50, 50, 78, 78, 80, 80, 87, 87, 99, 99, 110, 110, 113, 113, 127, 127, 141, 141, 148, 148, 154, 154, 157, 157, 163, 163, 169, 169, "…", 1104, 1104, 1144, 1144, 1159, 1159, 1195, 1195, 1203, 1203]}}, "density_of_states": {"bin_width_cm-1": 100, "percent_of_modes": [6, 22, 17, 10, 6, 12, 3, 3, 0, 3, 9, 8, 0], "percent_imaginary": "<0.1"}, "mean_frequency_cm-1": null, "zero_point_energy_meV_per_atom": null, "vibrational_entropy_J_per_K_mol_atoms": null, "isochoric_heat_capacity_J_per_K_mol_atoms": null}, "structure": {"cell": {"a": 5.332, "b": 8.487, "c": 13.751, "beta": 112.95}, "sites": [["Ca", "4e", 0.0204, 0.1859, 0.2643], ["Ca", "4e", 0.3514, 0.1123, 0.5904], ["P", "4e", 0.2996, 0.7353, 0.027], ["P", "4e", 0.4062, 0.5119, 0.6807], ["O", "4e", 0.0746, 0.6579, 0.0522], ["O", "4e", 0.2471, 0.7411, 0.911], ["O", "4e", 0.2503, 0.5994, 0.7358], ["O", "4e", 0.2874, 0.0313, 0.7571], ["O", "4e", 0.3104, 0.1567, 0.163], ["O", "4e", 0.3336, 0.5855, 0.5653], ["O", "4e", 0.432, 0.1456, 0.4153]], "relaxed_in": "r²SCAN", "starting_structure": "a calculated one from the Materials Project"}, "ground_state": {"method": "r²SCAN", "program": "our DFT code", "energy_above_hull_meV_per_atom": 6, "magnetic_order": "none"}, "notes_on_the_results": {"notes": ["The force constants are from frozen waves at 8 distinct wavevectors, on a superlattice that is at least 10 Å across. One more wave was calculated, where the interpolation was imaginary.", "For the interpolation, each force constant, apart from the dipoles' part, which is summed by Ewald's method, is shared among its pair's periodic images, with weights that fall as the seventh power of their distance, and the shares are then adjusted to meet Born and Huang's conditions of rotational invariance and zero stress. That leaves the modes at the superlattice's own wavevectors as they were calculated.", "Calculated apart, the lowest mode is 5i cm⁻¹ at q = (0, 1/6, 0), where the interpolation gives 4i.", "It isn't settled whether any mode is imaginary. The lowest calculated mode is 5i cm⁻¹ at q = (0, 1/6, 0). That mode's stiffness is within the calculation's noise of zero. It has 45% of its kinetic energy on O, 31% on Ca and 23% on P, and moves the atoms mostly along a.", "The sums over the modes don't count as values, since they need every mode to be real, which is in doubt. With every imaginary mode taken as a real one of the same size, the sums over the zone give a mean frequency of 477 cm⁻¹, a zero-point energy of 88.8 meV per atom, and at 298 K an entropy of 17.6 and a heat capacity of 16.6 J/(K·mol of atoms). The lowest gap in the spectrum runs from 378 to 425 cm⁻¹.", "The dispersion's lines are in the reciprocal axes of the conventional cell, and run from Γ up to the wave that doubles the primitive cell. A point with * is interpolated, which is least sure for the lowest branches, and can make a real mode imaginary, or an imaginary one real. At ζ = 0 the longitudinal modes have their shift for that direction. Here the interpolation may well make the lowest modes too soft. Only the lowest and the highest modes are listed, and … stands for the rest.", "The remaining notes are on the crystal's structure and ground state.", "The crystal lies 6 meV per atom above another structure of this formula, in space group P4_1."]}, "run_times": {"this_property": ["Our DFT code, r²SCAN single point, 334 runs: from 15 s (44 atoms, 32 k-points) to 3.8 min (264 atoms, 8 k-points) on 16 vCPUs (AMD EPYC), summing to 4.7 h.", "Our DFT code, r²SCAN DFPT permittivity and Born charges with their ground state (44 atoms, 24 k-points, further k-points of its own for the field's response): 46 s on 16 vCPUs (AMD EPYC).", "phonopy, phonon spectrum and thermal properties from given force constants (44 atoms): 16 s on 4 vCPUs (AMD EPYC).", "phonopy, phonon spectrum and thermal properties from given force constants (44 atoms): 3.5 min on 1 vCPU (Intel Xeon).", "phonopy, phonon density of states from given force constants (44 atoms): 38 s on 1 vCPU (Intel Xeon).", "phonopy, phonon dispersion from given force constants (44 atoms): 4 s on 1 vCPU (Intel Xeon).", "Together these used 75 vCPU-hours."]}}